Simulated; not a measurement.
{"formula": "TlNpCl5", "space_group": "C2/c", "property": "relaxed structure and formation energy", "method": {"name": "r²SCAN+U (U = 1 eV on Np)", "program": "dft", "known_error": "On 18 oxides and halides of Np and Pu in our tests, each left out of the fit of its elements' energies, it missed measured formation enthalpies by 0.04 eV per atom on average, but, partly against estimated enthalpies, it put some halides 0.05 to 0.27 too low."}, "notes": ["A learned potential took the relaxation's first steps, and DFT finished it. No distortion of lower symmetry was looked for, except any that an order of spins or orbitals brings, so the crystal may be unstable against one.", "The values with spin–orbit coupling rest on a further run, with no atom moved and the spins started along c. All the others leave it out.", "The hull is built from a list of measured and predicted phases of these elements, in the same method. Most of those were relaxed by a learned potential and then loosely by DFT, which in a few left the potential's cell as it was.", "The energies of the metals with a U, and of O₂, F₂ and Cl₂, each have a shift that is fitted to measured formation enthalpies.", "In our tests on halides, partly against estimated enthalpies, the method favoured trivalent Np too much, by up to 0.25 eV per atom, which bears on the energy above the hull.", "A label such as Cl1 counts that element's sites, in the structure's order.", "The formation energy is relative to hcp Tl, Np's fitted energy and Cl₂'s fitted energy.", "Our list of phases has no other structure of this formula, so none was compared.", "The moments on neptunium are the spins alone, without the orbital moment, which opposes the spin and is usually as large or larger. The real moments on neptunium, and their order, may be quite different, or they may vanish.", "Neptunium has no stable isotope, so this crystal is radioactive.", "The formation energy isn't corrected for spin–orbit coupling.", "In our tests on NpO₂ and PuO₂, the gap in r²SCAN+U was 0.9 to 1.4 eV too narrow (against the measured gaps in McCleskey et al., J. Appl. Phys. 113, 013515, 2013).", "With spin–orbit coupling a gap in r²SCAN+U is usually too narrow, so it needn't be nearer the real one than the gap without.", "r²SCAN+U can choose the wrong magnetic order, or give one to a crystal that really has none."], "caution": "Some of these results are doubtful; see the notes after them.", "structure": {"cell": {"a": 11.951, "b": 8.262, "c": 10.677, "beta": 113.75}, "sites": [["Tl", "4e", 0, 0.4746, 0.25], ["Np", "4a", 0, 0, 0], ["Cl", "4e", 0, 0.0679, 0.25], ["Cl", "8f", 0.0866, 0.2892, 1.0085], ["Cl", "8f", 0.2148, 0.1171, 0.6198]], "relaxed_in": "r²SCAN+U (U = 1 eV on Np)", "before_relaxation": {"source": "a calculated one from the Alexandria database", "space_group": "C2/c", "cell": {"a": 12.393, "b": 8.744, "c": 10.586, "beta": 114.09}, "sites": [["Tl", "4e", 0, 0.4663, 0.25], ["Np", "4a", 0, 0, 0], ["Cl", "4e", 0, 0.0724, 0.25], ["Cl", "8f", 0.0605, 0.2825, 0.9911], ["Cl", "8f", 0.2163, 0.08, 0.6189]]}}, "values": {"formation_energy_eV_per_atom": -1.823, "energy_above_hull_meV_per_atom": 31, "band_gap_eV": 2.13, "gap_is_direct": false, "least_direct_gap_eV": 2.19, "density_g_per_cm3": 4.26, "volume_Å3_per_atom": 34.46, "magnetic_order": "antiferromagnetic", "kind_of_order_is_decided_in_this_method": false, "net_moment_μB_per_formula_unit": 0.0, "band_gap_with_spin_orbit_eV": 2.03, "dimensions_of_bonding": 3, "is_polar": false, "nearest_neighbours_Å": {"Np–Cl": 2.55, "Tl–Cl": 3.19}, "neighbours": {"Tl": "7 Cl at 3.19 to 3.50 Å", "Np": "6 Cl (2 at 2.55, 2 at 2.59 and 2 at 2.73 Å) [NpCl₆ octahedron, angles 86 to 94°]", "Cl1": "2 Np at 2.73 Å (156° apart) and 1 Tl at 3.36 Å", "Cl2": "1 Np at 2.59 Å and 2 Tl at 3.19 and 3.50 Å", "Cl3": "1 Np at 2.55 Å and 1 Tl at 3.21 Å"}, "lowest_mixture_of_other_formulas": [{"formula": "Tl2NpCl6", "space_group": "P2_1/c", "share_of_atoms": 0.643, "formation_energy_eV_per_atom": -1.741, "structure_is_from": "Alexandria"}, {"formula": "NpCl4", "space_group": "C2/m", "share_of_atoms": 0.357, "formation_energy_eV_per_atom": -2.055, "structure_is_by_analogy": true}], "energy_above_that_mixture_meV_per_atom": 31}, "notes_on_the_results": {"notes": ["The lowest orders that were compared lie within 1 meV per magnetic atom of each other, so in this method the crystal would order only below about 10 K, if at all, unless other pairs of spins couple more strongly.", "Through its 7 Cl, Tl shares edges with 2 Tl and 2 Np, and corners with 4 Np. Through its 6 Cl, Np shares edges with 2 Tl, and corners with 4 Tl and 2 Np (Np–Cl–Np 156°).", "The NpCl₄ in the mixture lies 8 meV per atom below a measured form, which is in space group I4_1/amd (COD 4031207).", "The magnetic order is undecided, since the lowest states are too close to rank with confidence.", "The gap depends on the order: in r²SCAN+U and on the same k-points, another state, with a net moment of 3.0 μB per formula unit, has a gap that is 0.25 eV narrower.", "Occupations of the f shells' natural orbitals, out of 1 for each spin, with U = 1 eV on Np: Np, majority 1.00 × 3, 0.19, 0.17, 0.10, 0.00 and minority 0.12, 0.11, 0.07, 0.04, 0.02 × 2, 0.00. These 5f orbitals are found without spin–orbit coupling, which would mix them, so the real states are combinations of them.", "The electrons with a U may settle in several states, and this is the lowest that a search found in this cell.", "The band gap is indirect, from Γ to the zone-boundary point k = (0.5, 0.5, −0.5). The least direct gap lies at Γ. Here k is in the reciprocal axes of the conventional cell."]}, "run_times": {"relaxation_and_ground_state": ["The learned potential PET-OMat, first guess at the structure, which DFT may not use (14 atoms): 13 s on 4 vCPUs (AMD EPYC).", "r²SCAN+U single point, 11 runs: from 52 s (14 atoms, 18 k-points, spin-polarised, light settings) to 3.1 min (14 atoms, 18 k-points, spin-polarised) on 4 vCPUs (Intel Xeon), summing to 19 min.", "r²SCAN+U single point, 3 runs (28 atoms, spin-polarised, light settings): from 27 s (8 k-points) to 70 s (9 k-points) on 16 vCPUs (Intel Xeon), summing to 2.5 min.", "r²SCAN+U search for the lowest filling of the orbitals, 2 runs (14 atoms, 9 k-points, spin-polarised, light settings): 57 to 81 s each on 4 vCPUs (Intel Xeon).", "r²SCAN+U relaxation, 3 runs (14 atoms, spin-polarised): from 76 s (75 k-points, 2 steps) to 4.0 min (18 k-points, 19 steps) on 16 vCPUs (Intel Xeon), summing to 8.1 min.", "r²SCAN+U single point with band energies, 3 runs (14 atoms, spin-polarised): from 29 s (16 k-points, bands at 13 k-points) to 83 s (75 k-points, bands at 70 k-points) on 16 vCPUs (Intel Xeon), summing to 2.7 min.", "r²SCAN+U+SOC single point with band energies, 2 runs (14 atoms, 16 k-points): 3.5 min (bands at 13 k-points) and 18 min (with a search for the band edges over many further k-points) on 16 vCPUs (Intel Xeon).", "Together these used 11 vCPU-hours."]}}